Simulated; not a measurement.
{"formula": "HgS", "space_group": "F-43m", "property": "point defect", "of": {"defect": "La on Hg's site"}, "method": {"name": "r²SCAN+rVV10 supercell at one k-point, searched from several starting structures in PBEsol, corrected for its size, and set against HSE06's band edges", "program": "VASP 6.6.1, with our DFT code for the band edges and the permittivity, and pydefect 0.10.1 for the correction", "known_error": "Twenty donors' levels were 0.15 eV from measured ones on average, but the seven deeper than 0.1 eV were 0.4 off and the worst 1.4; formation energies were 0.5 eV off for Schottky and Frenkel pairs, nearly all in halides, and a like calculation of neutral oxygen vacancies was 0.8 eV off; those tests had no host whose gap r²SCAN closes."}, "notes": ["The remaining notes are on the crystal's structure and ground state.", "A real form can lie above another if it is made at high pressure or temperature. DFT can also misrank two forms, as r²SCAN puts rutile above anatase, and hcp Co above bcc."], "caution": "Some of these results are doubtful; see the notes after them.", "structure": {"cell": {"a": 5.895}, "sites": [["Hg", "4a", 0, 0, 0], ["S", "4c", 0.25, 0.25, 0.25]], "relaxed_in": "r²SCAN+rVV10", "starting_structure": "a measured one from the Crystallography Open Database"}, "values": {"host_band_gap_eV": 0.39, "stable_charges": [1, 0], "transition_levels": [{"charges": "+1/0", "above_valence_band_eV": 0.39, "below_conduction_band_eV": 0.0, "kind": "shallow donor"}], "formation_energy_with_fermi_level_at_valence_band_top_eV": {"+1": 0.49, "0": 0.88}, "formation_energy_with_fermi_level_in_mid_gap_eV": 0.69, "growth_for_these_energies": {"favours_the_defect": "most", "chemical_potentials_from_elements_at_0_K_eV": {"La": -5.76, "Hg": 0.0}, "in_equilibrium_with": ["elemental Hg", "solid LaS₂ from the Materials Project"]}}, "ground_state": {"method": "r²SCAN+rVV10", "program": "our DFT code", "energy_above_hull_meV_per_atom": 42, "magnetic_order": "none"}, "notes_on_the_results": {"notes": ["Charges from +1 to −1 were calculated, in a supercell of 54 atoms whose images lie 12.5 Å apart. There, at one mean-value k-point, away from Γ, VASP relaxed eight defect structures with PBEsol, and then, with r²SCAN+rVV10, the best at each charge that the defect held. A relaxation stops, often at its first step in the second functional, once it is predicted to gain under 4 meV more in the first or 8 meV in the second, and that gain is counted. One that runs out of steps may have up to 50 meV left. The size correction (after Kumagai and Oba) uses a static permittivity of 18.9, from our DFT code's perturbation theory with r²SCAN. That functional gives this crystal next to no gap, so the permittivity is a rough one, from a coarse k-mesh that avoids the points of high symmetry, and with the response to a field in HSE06.", "Aligned by the mean electrostatic potential, HSE06's valence-band top lies 0.32 eV below r²SCAN+rVV10's, and its conduction-band bottom 0.07 eV above r²SCAN+rVV10's, whose gap is 0.00 eV with the supercell's settings. Since its bands meet or nearly do, r²SCAN+rVV10's edges needn't be the same states as HSE06's, so whatever rests on them is rough. Spin–orbit coupling is left out, and may narrow that gap by up to a few tenths of an eV. Unless it is said below, a deep level stays put while those edges move, so its depth changes by that edge's shift.", "The level (+1/0) is shallow: no deeper state of its electron was found by a search that began in PBEsol, and a hydrogen-like model with a calculated band mass of 0.078 free-electron masses binds it by under 0.01 eV.", "At a charge of +1, it has 4 S at 2.76 Å, where Hg had 4 S at 2.55 Å, and lies 0.3 Å off the site.", "Where La has a partly filled d or f shell, its levels are less sure, since r²SCAN misplaces such a shell. At a charge of −1 the extra electrons spread widely from each of the search's usual starting structures that settled in PBEsol, whose conduction band lies too low. So four distorted starting structures were relaxed again at a k-point where that band lies 0.70 eV higher. None gave a settled structure with those electrons localised in the gap. A DX centre isn't ruled out.", "With so narrow a gap in r²SCAN the bands are far from parabolic, so the band mass is rough, and so is a shallow level's depth. Only the nearest neighbours are listed, so longer bonds may be left out.", "The remaining notes are on the crystal's structure and ground state.", "The crystal lies 42 meV per atom above another structure of this formula, a measured one (COD 9012082) in space group P3_221.", "The ground state's bands, in r²SCAN+rVV10, touch or overlap only slightly, and that functional can close a real gap."]}, "run_times": {"this_property": ["Our DFT code, r²SCAN single point, 2 runs (2 atoms): 3 s (6×6×6 k-mesh) and 6 s (16×16×16 k-mesh) on 4 vCPUs (AMD EPYC).", "Our DFT code, r²SCAN single point with band energies, 4 runs (2 atoms): from 3 s (1,024 k-points, bands at 2 k-points) to 8 s (1,024 k-points, bands at 413 k-points) on 4 vCPUs (AMD EPYC), summing to 21 s.", "Our DFT code, HSE06 single point (2 atoms, 7×7×7 k-mesh): 6 s on 16 vCPUs (AMD EPYC).", "Our DFT code, HSE06 single point with band energies, 2 runs (2 atoms, 7×7×7 k-mesh, bands at 2 k-points): 10 to 11 s each on 16 vCPUs (AMD EPYC).", "Our DFT code, r²SCAN DFPT permittivity and Born charges with their ground state, stopped by an error (2 atoms, 6×6×6 k-mesh): 4 s on 16 vCPUs (AMD EPYC).", "Our DFT code, HSE06 DFPT permittivity and Born charges with their ground state (2 atoms, 6×6×6 k-mesh): 3.8 min on 16 vCPUs (AMD EPYC).", "Our DFT code, r²SCAN DFPT Γ-point phonons with their ground state (2 atoms, 6×6×6 k-mesh): 19 s on 4 vCPUs (AMD EPYC).", "pydefect, finite-size charge corrections, 7 runs: 2 to 3 s each on 4 vCPUs (AMD EPYC), summing to 20 s.", "Its runs, timed or not, include those on the perfect crystal, and any on an element, but not those behind its hull of competing phases."]}}